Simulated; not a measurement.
{"formula": "LiTiMoO4", "space_group": "Cmcm", "property": "altermagnetism and spin splitting", "method": {"name": "r²SCAN+U (U = 1.4 eV on Ti and 2.7 eV on Mo)", "program": "our DFT code", "known_error": "Its classing of a given order agreed with a second analysis for all 137 antiferromagnets in our tests, so it is as sure as the calculated order and structure."}, "notes": ["The remaining notes are on the crystal's structure and ground state.", "In r²SCAN+U, our DFT code puts Mo₂O₃, of which our lists have no measured sample, 0.2 eV per Mo below a mixture of Mo and MoO₂, with the metal at its fitted energy. VASP, whose U acts on other orbitals, puts it 0.1 eV above. So the energy of a reaction in which trivalent Mo changes its valence is unsure by a few tenths of an eV per Mo, which can bear on the energy above the hull.", "The gap in r²SCAN+U may be too narrow, but a U on Mo or W can also open a gap in a crystal that is really a metal.", "r²SCAN+U can choose the wrong magnetic order, or give one to a crystal that really has none."], "caution": "The crystal's structure or ground state is in some doubt; see the notes after the results.", "values": {"is_altermagnet": false, "largest_spin_moment_within_a_sphere_μB": 1.72, "best_other_order_less_best_altermagnet_meV_per_magnetic_atom": -1.4}, "structure": {"cell": {"a": 5.828, "b": 8.914, "c": 6.231}, "sites": [["Li", "4c", 0, 0.3401, 0.25], ["Ti", "4c", 0, 0.6508, 0.25], ["Mo", "4a", 0, 0, 0], ["O", "8f", 0, 0.2358, 0.5155], ["O", "8g", 0.2444, 0.512, 0.25]], "relaxed_in": "r²SCAN+U (U = 1.4 eV on Ti and 2.7 eV on Mo)", "starting_structure": "a calculated one from the Alexandria database"}, "ground_state": {"method": "r²SCAN+U", "program": "our DFT code", "energy_above_hull_meV_per_atom": 46, "magnetic_order": "antiferromagnetic"}, "notes_on_the_results": {"notes": ["In the calculated order, spins are opposed in all of the Mo–Mo pairs at 3.12 Å. The real crystal's pattern can be another.", "It isn't an altermagnet, since a translation takes one spin's atoms to the other's, which makes the two spins' bands the same at every k-point. Of the orders that were searched, the best altermagnet lies 1.4 meV per Mo higher.", "The remaining notes are on the crystal's structure and ground state.", "A U works against bonds between atoms of Mo or W, and favours moments in their place. In this crystal, atoms of Mo or W have moments, and their polyhedra share edges or faces. Not all such neighbours really bond. But if these do, their moments, their couplings and the gap may be false, and a form with shorter bonds may be more stable. An oxide may also seem much more stable than it is: of 36 with such moments, the U lowered the energy above the hull in 28, and by over 100 meV per atom in 11."]}}